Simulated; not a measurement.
{"formula": "LiMgPdF6", "space_group": "P4_2nm", "property": "effective masses", "method": {"name": "r²SCAN without spin–orbit coupling or phonons, as the bare bands' conductivity masses, averaged over each edge's carriers at 300 K", "program": "The DFT code and BoltzTraP2 26.3.1", "known_error": "We have no test on magnets or on bands as narrow as its holes', whose masses depend strongly on the functional, and whose real carriers often hop as small polarons."}, "notes": ["A carrier's mass is the harmonic mean over directions.", "The distance to the next band is the least at one k-point, among the states within 0.1 eV of the edge.", "A density-of-states mass is that of one band with both spins which would hold as many carriers.", "The moments are held in their order, which a real crystal may have lost at 300 K. Another order, even of nearly the same energy, can halve or double a heavy mass.", "Values are capped at 50 mₑ. A heavier mass is only rough, and the interpolation's noise can make it far too light.", "The remaining notes are on the crystal's structure and ground state.", "r²SCAN can choose the wrong magnetic order, or give one to a crystal that really has none."], "caution": "Some of these results are doubtful; see the notes after them.", "values": {"electron_mass_mₑ": 2.7, "electron_masses_by_direction_mₑ": {"in the ab plane": 1.8, "along c": "over 50"}, "electron_density_of_states_mass_mₑ": 7.2, "effective_density_of_conduction_states_at_300_K_per_cm3": 4.8e+20, "conduction_bottom_at": "A", "distance_to_the_next_conduction_band_of_its_spin_eV": 0.0, "distance_to_the_conduction_bottom_of_the_other_spin_eV": 0.56, "hole_mass_mₑ": "over 50", "hole_masses_by_direction_mₑ": {"in the ab plane": "over 50", "along c": "over 50"}, "hole_density_of_states_mass_mₑ": 25, "effective_density_of_valence_states_at_300_K_per_cm3": 3.2e+21, "valence_top_at": "M", "distance_to_the_next_valence_band_of_its_spin_eV": 0.0, "distance_to_the_valence_top_of_the_other_spin_eV": 1.12}, "structure": {"cell": {"a": 4.595, "c": 9.502}, "sites": [["Li", "2a", 0, 0, 0], ["Mg", "2a", 0, 0, 0.3442], ["Pd", "2a", 0, 0, 0.6742], ["F", "4c", 0.1995, 0.1995, 0.5025], ["F", "4c", 0.2017, 0.2017, 0.1771], ["F", "4c", 0.2014, 0.2014, 0.8431]], "relaxed_in": "r²SCAN", "starting_structure": "a calculated one from the Alexandria database"}, "ground_state": {"method": "r²SCAN", "program": "dft", "energy_above_hull_meV_per_atom": 36, "magnetic_order": "ferromagnetic", "kind_of_order_is_decided_in_this_method": false}, "notes_on_the_results": {"notes": ["The conduction band comes within 0.02 eV of its bottom at M too.", "Electrons, whose edge lies at A: 1.82 mₑ in the ab plane and over 440 along c, with a harmonic mean of 2.72. Their band comes within 0.02 eV of that edge at M, where the gap counts as direct. Their density-of-states mass, that of one band with both spins which would hold as many carriers as all their valleys do, is 7.15 mₑ. At the edge's own wavevector, the next band of its spin lies 0.01 eV higher. Among the states within 0.1 eV of the edge, that vertical distance falls to zero. The other spin's edge lies about 0.56 eV higher.", "Holes, whose edge lies at M: 110 mₑ in the ab plane and 92 along c, with a harmonic mean of 100. Their density-of-states mass, that of one band with both spins which would hold as many carriers as all their valleys do, is 25.1 mₑ. Two bands of one spin meet at the edge, to within 5 meV. The other spin's edge lies about 1.12 eV lower.", "The gap of these bands, 0.69 eV, is well under HSE06's, 2.42, so their edges may be other states than the real ones, or have other shapes.", "The remaining notes are on the crystal's structure and ground state.", "The magnetic order is undecided, since the lowest states are too close to rank with confidence.", "The gap depends on the order: in r²SCAN and on the same k-points, another state, with opposed spins and no net moment, has a gap that is 0.05 eV wider.", "Without a U, the gap in r²SCAN of a compound with moments on an open d shell can be several times too narrow."]}, "run_times": {"this_property": ["r²SCAN single point with band energies, 6 runs (18 atoms, 200 k-points, spin-polarised): from 9 s (bands at 40 k-points) to 1.7 min (bands at 320 k-points) on 16 vCPUs, summing to 6.7 min.", "BoltzTraP2, band interpolation and Boltzmann transport (18 atoms, 4 bands, 587 irreducible k-points): 15 s on 4 vCPUs (Intel Xeon).", "Together these used 1.8 vCPU-hours."]}}